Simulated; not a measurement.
{"material": "amorphous Al₃₂Hf₃₁Si₂₆Sc₁₁ oxide", "family": "amorphous high-κ oxides", "design": {"base": "Al", "second": "Hf", "second_percent": 31, "third": "Si", "third_percent": 26, "fourth": "Sc", "fourth_percent": 11, "nitrogen": 0}, "nominal_atomic_percent": {"Al": 11.49, "Hf": 11.13, "O": 64.09, "Sc": 3.95, "Si": 9.34}, "method": "One cell of this glass, which learned potentials quenched from the melt and DFT then relaxed. One cell's values scatter about the glass's. Springs kept the hot anions from pairing. So fast a quench leaves more disorder than a real glass has, and the composition may really crystallise or unmix. VASP then calculated the cells in r²SCAN+rVV10 at one k-point, without spin. A learned potential proposes how the ions follow a strain or a field, and directions in which it slides are pinned. That can leave one cell's modulus a fifth too high. The moduli are Voigt's averages, an upper bound. Neighbours are counted within 1.32 times the cation's usual distance to its three nearest anions, and their means are over the cations. The mean bond length averages each kind of bond's median. The formation energy is from the elements' crystals and molecules, with no correction. The electrons' responses are plain r²SCAN's. The spectrum is of independent electrons on a finer mesh, with the empty bands raised by HSE06's shift. Tauc's line is fitted where α is 30,000 to 200,000 per cm, and no gap is given where it ends well below the cells' lowest transitions. The index is at 633 nm, from ε∞ in a finite field, with that spectrum's dispersion.", "check_against_measurements": {"summary": "Against measurements on dense films and bulk glasses of oxides and oxynitrides, this method's mean error, and its root-mean-square error in a change, were: density 1% low and 5% (45 cases); Young's modulus 18% low and 21% (29 cases); index 1% high and 3% (34 cases); dielectric constant κ 3% low and 37% (76 cases); Tauc gap 13% low and 23% (31 cases, and 1 with no value). Over amorphous materials of all sorts, they were 1% high and 2% for 50 bond lengths, and 1% high and 13% for 53 coordination numbers. No formation energy or thermal conductivity was compared.", "properties": {"density": {"bar": "met", "least_change_taken_as_resolved": "12%"}, "Young's modulus": {"bar": "missed, with an error in a change of 21% (23% among films), against a bar of 11% and 64% for predicting no change", "least_change_taken_as_resolved": "26%"}, "refractive index": {"bar": "missed, with an error in a change of 4.1% among films, against a bar of 3.5% and 19% for predicting no change", "least_change_taken_as_resolved": "7%"}, "dielectric constant κ": {"bar": "missed, with an error in a change of 37% (45% among films), against a bar of 15% and 90% for predicting no change", "least_change_taken_as_resolved": "57%"}, "Tauc gap": {"bar": "missed, with an error in a change of 23%, against a bar of 9% and 39% for predicting no change", "least_change_taken_as_resolved": "26%"}, "mean bond length": {"bar": "missed, with an error in a change of 2.7% among films, against a bar of 2% and 22% for predicting no change", "least_change_taken_as_resolved": "4%"}, "mean coordination number": {"bar": "missed, with an error in a change of 13% (15% among films), against a bar of 10% and 69% for predicting no change", "least_change_taken_as_resolved": "17%"}}}, "atoms_in_the_cell": {"Al": 12, "Hf": 11, "O": 64, "Sc": 4, "Si": 9}, "density_g_per_cm3": 4.935, "youngs_modulus_gpa": 115.89, "mean_coordination": 5.083, "mean_bond_length_angstrom": 1.93, "formation_energy_ev_per_atom": -3.332, "bulk_modulus_gpa": 85.468, "shear_modulus_gpa": 45.482, "failures": [], "structure_from_the_learned_potential": {"cubic_cell_side_angstrom": 10.823, "positions_angstrom": {"Al": [[2.677, 7.287, 6.748], [6.743, 5.928, 10.411], [3.736, 10.018, 9.946], [4.308, 5.344, 1.881], [0.89, 1.876, 6.515], [5.853, 1.106, 9.915], [5.803, 2.466, 1.931], [10.524, 5.1, 3.218], [4.522, 0.322, 6.816], [8.479, 2.482, 3.571], [6.958, 8.608, 3.323], [9.063, 4.138, 5.922]], "Hf": [[7.273, 1.417, 6.742], [4.416, 6.802, 4.519], [9.662, 10.787, 4.649], [9.752, 8.154, 2.454], [1.693, 9.698, 4.976], [4.361, 3.964, 10.041], [9.453, 9.179, 7.483], [4.107, 3.712, 6.117], [9.582, 5.01, 0.265], [4.752, 8.141, 0.83], [4.552, 10.292, 3.482]], "O": [[5.394, 5.442, 3.311], [10.538, 3.15, 6.376], [7.962, 9.018, 8.984], [10.108, 6.821, 4.193], [0.76, 0.778, 5.14], [7.179, 1.741, 8.879], [3.665, 10.597, 5.415], [6.733, 1.975, 0.415], [10.577, 8.565, 9.043], [5.111, 1.144, 2.804], [8.54, 7.854, 6.38], [4.48, 4.7, 8.042], [2.989, 5.588, 5.758], [3.453, 9.825, 0.863], [4.951, 5.965, 0.28], [3.464, 10.815, 8.256], [0.894, 0.612, 7.771], [5.477, 5.415, 5.925], [3.585, 3.376, 4.257], [2.662, 4.88, 2.26], [9.844, 1.507, 3.005], [2.282, 3.019, 6.706], [0.047, 5.199, 9.603], [7.792, 3.258, 6.672], [5.585, 8.484, 4.48], [0.534, 8.711, 0.906], [0.193, 9.636, 3.312], [1.823, 9.806, 9.714], [8.452, 9.49, 3.671], [8.583, 6.602, 10.065], [5.179, 1.955, 6.499], [5.513, 10.289, 10.0], [1.684, 6.192, 7.783], [6.037, 10.394, 7.235], [1.761, 7.139, 10.173], [2.641, 10.116, 3.226], [10.274, 6.214, 1.823], [2.542, 4.634, 9.883], [5.843, 9.315, 2.14], [6.334, 6.549, 8.527], [0.576, 1.075, 0.959], [1.073, 4.546, 4.199], [1.633, 2.402, 2.842], [8.008, 1.29, 4.769], [7.825, 7.215, 2.808], [7.915, 5.643, 5.154], [2.673, 7.895, 5.007], [7.644, 5.161, 1.046], [6.515, 4.186, 9.753], [7.079, 3.16, 2.873], [10.52, 3.723, 1.755], [8.896, 0.12, 6.756], [8.841, 8.857, 0.795], [9.003, 3.249, 10.258], [10.629, 9.297, 5.808], [4.173, 8.325, 9.638], [4.442, 7.404, 7.088], [4.718, 3.646, 1.241], [6.59, 7.808, 10.74], [1.991, 8.999, 7.147], [10.031, 5.608, 6.431], [9.261, 4.013, 4.032], [3.981, 7.207, 2.433], [4.42, 2.049, 9.713]], "Sc": [[5.883, 8.697, 8.562], [1.106, 4.748, 6.295], [7.352, 5.257, 3.12], [1.508, 10.3, 1.62]], "Si": [[5.28, 6.002, 7.443], [7.495, 2.911, 10.036], [0.224, 2.184, 2.048], [1.909, 10.284, 8.119], [1.516, 5.747, 9.368], [0.87, 8.463, 10.181], [8.166, 8.157, 10.37], [2.307, 3.787, 3.359], [9.126, 6.638, 5.508]]}}, "structure_relaxed_by_dft": {"cubic_cell_side_angstrom": 10.8, "positions_angstrom": {"Al": [[2.675, 7.268, 6.725], [6.724, 5.909, 10.368], [3.736, 10.009, 9.914], [4.29, 5.339, 1.863], [0.871, 1.876, 6.525], [5.869, 1.073, 9.92], [5.794, 2.465, 1.941], [10.499, 5.106, 3.223], [4.516, 0.311, 6.791], [8.472, 2.493, 3.571], [6.942, 8.593, 3.316], [9.027, 4.149, 5.936]], "Hf": [[7.259, 1.427, 6.741], [4.394, 6.79, 4.498], [9.637, 10.778, 4.652], [9.736, 8.154, 2.455], [1.677, 9.675, 4.949], [4.356, 3.926, 10.015], [9.448, 9.173, 7.473], [4.105, 3.689, 6.091], [9.555, 5.009, 0.27], [4.737, 8.117, 0.8], [4.529, 10.251, 3.457]], "O": [[5.38, 5.437, 3.287], [10.497, 3.149, 6.383], [7.946, 9.007, 8.959], [10.084, 6.824, 4.189], [0.759, 0.78, 5.151], [7.18, 1.713, 8.874], [3.666, 10.552, 5.393], [6.728, 1.967, 0.434], [10.567, 8.533, 9.028], [5.12, 1.132, 2.808], [8.495, 7.859, 6.382], [4.47, 4.674, 8.02], [2.975, 5.58, 5.738], [3.447, 9.806, 0.855], [4.927, 5.945, 0.254], [3.455, 10.787, 8.221], [0.869, 0.599, 7.772], [5.466, 5.372, 5.886], [3.58, 3.361, 4.233], [2.647, 4.877, 2.242], [9.824, 1.511, 3.003], [2.271, 3.011, 6.69], [0.044, 5.213, 9.583], [7.755, 3.281, 6.707], [5.564, 8.469, 4.465], [0.533, 8.699, 0.92], [0.186, 9.642, 3.306], [1.829, 9.776, 9.698], [8.425, 9.485, 3.667], [8.571, 6.591, 10.036], [5.169, 1.944, 6.48], [5.519, 10.233, 9.991], [1.709, 6.176, 7.781], [6.034, 10.372, 7.221], [1.785, 7.12, 10.182], [2.616, 10.113, 3.208], [10.251, 6.21, 1.821], [2.534, 4.599, 9.874], [5.826, 9.274, 2.119], [6.331, 6.518, 8.498], [0.545, 1.094, 0.913], [1.072, 4.529, 4.192], [1.626, 2.386, 2.813], [8.0, 1.321, 4.781], [7.813, 7.205, 2.8], [7.892, 5.643, 5.155], [2.663, 7.881, 4.984], [7.619, 5.154, 1.034], [6.503, 4.16, 9.725], [7.065, 3.165, 2.881], [10.481, 3.733, 1.76], [8.878, 0.132, 6.751], [8.818, 8.849, 0.794], [9.004, 3.235, 10.25], [10.6, 9.263, 5.794], [4.162, 8.309, 9.576], [4.451, 7.371, 7.037], [4.711, 3.638, 1.24], [6.57, 7.78, 10.703], [1.984, 8.963, 7.132], [10.016, 5.617, 6.421], [9.245, 4.019, 4.044], [3.961, 7.198, 2.419], [4.422, 2.001, 9.713]], "Sc": [[5.881, 8.677, 8.518], [1.103, 4.739, 6.29], [7.333, 5.251, 3.122], [1.503, 10.311, 1.605]], "Si": [[5.283, 5.965, 7.408], [7.496, 2.892, 10.024], [0.207, 2.188, 2.024], [1.898, 10.25, 8.102], [1.526, 5.734, 9.363], [0.879, 8.439, 10.173], [8.146, 8.145, 10.345], [2.298, 3.774, 3.338], [9.099, 6.65, 5.508]]}}, "run_times": ["melt and quench on the learned potential PET-MAD-S 1.6 (with VASP's single points, to correct its pressure), 6 runs (98 to 103 atoms): 5,402 to 8,135 s each on 4 vCPUs (AMD EPYC).", "r²SCAN+rVV10 relaxation in VASP, 6 runs (98 to 103 atoms): 248 to 665 s each on 16 vCPUs (AMD EPYC, Intel Xeon).", "r²SCAN response to a field in VASP, 4 runs (98 to 103 atoms): 930 to 1,986 s each on 16 vCPUs (AMD EPYC).", "r²SCAN+rVV10 force constants in VASP, 4 runs (98 to 103 atoms): 484 to 1,127 s each on 16 vCPUs (AMD EPYC, Intel Xeon).", "r²SCAN+rVV10 elastic constants in VASP, 6 runs (98 to 103 atoms): 907 to 1,186 s each on 16 vCPUs (AMD EPYC, Intel Xeon).", "HSE06 levels in VASP, 4 runs (98 to 103 atoms): 89 to 288 s each on 16 vCPUs (AMD EPYC).", "r²SCAN optical spectrum in VASP, 4 runs (98 to 103 atoms): 429 to 682 s each on 16 vCPUs (AMD EPYC, Intel Xeon)."]}